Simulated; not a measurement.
{"formula": "Ba2Pd2Sn", "space_group": "Fdd2", "property": "Mössbauer parameters", "of": {"nucleus": "119Sn"}, "method": {"name": "r²SCAN", "program": "dft", "known_error": "In our tests its isomer shifts missed 27 measured ones by 0.12 mm/s on average, and its splittings were typically a quarter off, and too large for tin(II)."}, "notes": ["The parameters are for atoms at rest. Velocities are for the γ ray of 23.87 keV. The splitting has the sign of eQVzz, for the excited level's tabulated quadrupole moment Q of −132 mb (Stone, IAEA, INDC(NDS)-0833, 2021).", "The isomer shift is against CaSnO₃ or SnO₂, from the density at the nucleus by a straight line that is fitted to the measured shifts of 27 sites. How well it ranks similar crystals hasn't been tested.", "Spin–orbit coupling is left out, which can move the gradients at and beside Sn. In our tests it moved some heavy elements' by next to nothing, and Bi's in Bi₂Se₃ by over half."], "caution": "The crystal's structure or ground state is in some doubt; see the notes after the results.", "structure": {"cell": {"a": 11.088, "b": 16.568, "c": 6.209}, "sites": [["Ba", "16b", 0.0807, 0.2013, 0], ["Pd", "16b", 0.0878, 0.1258, 0.4996], ["Sn", "8a", 0, 0, 0.2612]], "relaxed_in": "r²SCAN", "starting_structure": "a calculated one, made by putting other elements into a structure from the Materials Project or the Crystallography Open Database and relaxing it with the learned potential PET-OMat"}, "values": {"sites": {"Sn": {"isomer_shift_mm_per_s": 1.71, "quadrupole_splitting_mm_per_s": 0.45, "Vzz_1e21_V_per_m2": -5.39, "asymmetry": 0.23, "Vzz_axis": "at 54° to its shortest bond (to Pd)"}}}, "ground_state": {"method": "r²SCAN", "program": "dft", "energy_above_hull_meV_per_atom": 0, "magnetic_order": "none"}, "notes_on_the_results": {"notes": ["By Löwdin's projections, Sn's valence shell holds 1.33 s and 3.03 p electrons, of which the p orbital along the axis of Vzz holds 1.06 electrons, and the two across it 0.99 each on average. These counts move charge from anions to cations, so they compare only between sites with like neighbours, and to about 0.03 electron. In our tests an imbalance of under 0.2 electron followed the gradient poorly. In a few test crystals an s electron was worth about +3.6 mm/s of shift, and a p electron −0.4.", "The remaining notes are on the crystal's structure and ground state.", "Learned potentials relaxed some other structures of this formula and put them higher, and DFT didn't calculate them, so one may still be lower.", "The ground state's bands, in r²SCAN, touch or overlap only slightly, and that functional can close a real gap."]}, "run_times": {"this_property": ["r²SCAN single point with electric field gradients, 2 runs (10 atoms): 25 s (675 k-points) and 42 s (1,500 k-points) on 16 vCPUs (AMD EPYC).", "r²SCAN single point (10 atoms, 324 k-points): 70 s on 4 vCPUs (AMD EPYC).", "Together these used 23 vCPU-minutes."]}}